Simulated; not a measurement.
{"film": "amorphous In–Si–Zn oxide (In:Si:Zn = 3:1:2)", "defect": "one added H", "series": "Added H atoms in amorphous In–Si–Zn oxide (In:Si:Zn = 3:1:2), from site to site", "method": "Plane-wave PAW DFT in our DFT code, at the one k-point (¼, ¼, ¼) and at the film's own fixed lattice. r²SCAN found the structures, with the middle of a smooth cutoff at 330 eV in the searches and then at 540 eV. HSE06, DD-PBE0 and HISS are single points at those structures, at 510 eV. DD-PBE0 has 1/ε∞ = 0.282 of exact exchange, by the film's calculated ε∞, and HISS is a double range-separated hybrid. An even number of electrons was relaxed without spin, and then tested for a lower magnetic state in r²SCAN, but in the hybrids only at saddles with a narrow gap. \"HSE06, relaxed\" is no single point, but has each structure converged again in HSE06. At each charge DFT relaxed starting structures about the site, and for a full shell that stayed there a learned potential proposed more. The lowest form at the site was taken, which needn't be the lowest in the cell. Where hops were searched, it then settled, step by step, into any lower minimum that it reaches with its electrons kept, either over less than 0.2 eV or, if that minimum is no hop away, by a way no higher than its lowest hop. Values are for the settled form unless they say otherwise. H was searched throughout one sphere, of radius 3.5 Å about an O, so its forms lie at different places. At +1 it's a hydroxyl. At −1 it was searched as H⁻ on metal, and separately as a hydroxyl beside two electrons that metals trap within 4.2 Å of the H, and a level takes the lower of those in each method unless it says otherwise. That second search mostly began by drawing two metals together as the O between them made way, or by making room for a lone pair on any Sn, Sb or Ge. It had no learned potential, hops or settling, so how fast its form arises is unknown, and charge 0 wasn't started from it. A formation energy has the Fermi level at the conduction edge, counts O from ½O₂ and H from ½H₂ at rest, and has Kumagai and Oba's correction for a charge's images. A level (q/q′) is the Fermi level at which those charges tie. Levels are counted from the same method's conduction edge in the perfect cell, with its atoms at rest, so a negative one is in the gap and a positive one in the band. That edge is at Γ, from a 2×2×2 mesh. Electrons that spread over more than a quarter of the atoms are the band's, and give no value. Atoms' shares and charges, lengths and harmonic wavenumbers are r²SCAN's. A free energy adds the ideal gas and three modes for each atom that comes or goes, and no other change in the film's vibrations or edges. To see whether the glass itself had relaxed, each full shell's form was undone, with any missing O put back in the best of up to 25 holes. A form one hop away wasn't, and may include such a gain. It's the end of one of the lowest few hops, and others may end lower. A metal counts as bonded to O and to H within 2.65 and 2.45 Å for In, 2.15 and 1.95 Å for Si and 2.5 and 2.25 Å for Zn. A bond to O is broken or made if it passes that by 0.15 Å on both sides. Coordinates are in Å from the O, the vacant site, the H or the middle of two H.", "film's_making": "The film is modelled by 6 cubic and periodic cells of 145 atoms, with no surface and no hydrogen of their own. They're fully oxidised (In at +3, Si at +4, Zn at +2), so no cation dopes them, and they have no carriers. A learned potential cooled each from a melt, at 30 K/ps from 1,900 to 700 K, at no pressure. Its cations began mixed at random, and cells so small can't show whether they would separate. r²SCAN relaxed the cells to zero pressure, though a cube keeps a shear stress, mostly of 1 to 2 GPa, and aged them: it put a vacancy (neutral, and +2) or a proton at each O, or a hydride beside each metal atom, relaxed, undid that and relaxed again, and kept forms that were over 0.04 eV lower with no O–O or metal–metal bond. A wider search can still find lower ones. A sputtered or ALD film isn't made so, and its structure may differ.", "known_errors": "A random sample of defects was repeated, across some tens of amorphous oxides of In or Sn with various other cations. At the same structures, 34 r²SCAN levels differed in VASP by 0.03 eV, and 70 formation energies by 0.05 (root mean squares; 2 and 4% of the gap). From each method's conduction edge, 136 levels lay on average 0.53 eV higher in r²SCAN than in the RPA with G₀W₀'s edge, and 0.38 higher in HSE06 (20 and 14% of G₀W₀'s gap). DD-PBE0's and HISS's differed from the RPA's by 2 and 4% of it (root mean squares), though their gaps are 19 and 23% wider. None of those was a one-electron level, or that of a hydroxyl's own search. At 16 sites in ten oxides with other cations than In, Ga and Zn, about 50% more starts were added to r²SCAN's search for a hydroxyl at −1. Fourteen kept their energy within 0.05 eV. One came out 0.09 eV higher, and one 0.74 lower, which lowers its level by about a third of r²SCAN's gap. The following tests are of the same methods in amorphous In–Ga–Zn oxides. At 34 sites r²SCAN's search was repeated with twice the effort and another seed. Of their 60 forms, 49 kept their energy within 0.05 eV. Seven came out lower, by up to 0.4 eV (about 30% of r²SCAN's gap), and four higher, by up to 0.75. Forms in five compositions were relaxed again in cells eight times as large, in r²SCAN at the lower cutoff and with no new search. Some bare vacancies then gave their electrons to the band, and fell by 0.4 to 1.5 eV (30% of r²SCAN's gap or more), so the small cell can hold forms that a film wouldn't. They were all three neutral ones whose filled level lay within 0.3 eV of the conduction edge, three of 13 from there to 0.7, and seven of nine at +1 within 0.6, but none of 13 deeper forms. With electrons kept at the defect, 39 levels moved by 0.05 eV (root mean square; 4% of that gap), and 81 formation energies by 0.06, but 20 others, in which more than five atoms move over 0.5 Å, by 0.18 (15%). Those tests were made before the hydroxyl was searched at −1. With about twice the starts its energy stayed within 0.05 eV at 17 of 24 sites, fell at six, by up to 0.3 eV (about 25% of r²SCAN's gap), and rose at one, by 0.4. A site then also starts from the whole cell's other minima, which lowered about one in eight, by a median of 0.3 eV and up to 1.2. Others may be missed by as much. In cells eight times as large, 20 forms with two electrons trapped beside one H were relaxed again too. Five of the nine whose filled level lay over r²SCAN's conduction edge or within 0.3 eV of it gave them to the band, but none of 11 deeper ones. With their electrons kept, their levels moved by 0.05 eV (root mean square; 3% of r²SCAN's gap). With the hydroxyl, 13 r²SCAN levels differed in VASP by 0.02 eV (2% of the gap), and 11 lay on average 0.57 eV over the RPA's, HSE06's 0.36 over, DD-PBE0's 0.04 under and HISS's 0.06 over (19, 12, 1 and 2% of G₀W₀'s gap). The correction for images puts its whole charge at the H, which by a model of two point charges lowers its level by about 0.02 eV.", "lab_check": "Nothing that this method gives for defects in this film has been checked against measurements. Against six measured amorphous oxides with Sn or Mg, HSE06's gaps were on average 31% too narrow, and HISS's and DD-PBE0's 12 and 15% off (root mean squares). What follows is of the same method in oxides of In, Ga and Zn alone. We found no measured thermodynamic level or formation energy of this defect in an amorphous film, so those and their trends with composition are unchecked. r²SCAN and HSE06 make H a shallow donor in crystalline ZnO, In₂O₃ and β-Ga₂O₃, as H or muonium is observed to be, while DD-PBE0 and HISS put its (+1/−1) level 0.3 eV under β-Ga₂O₃'s conduction edge. In dense amorphous InGaZnO₄ each method makes the lowest H⁺ stabler than the lowest H⁻ up to the conduction edge, in all eight cells, and in HSE06 no neutral atom was stable at any of 58 sites, as measured carriers and muons imply. A hydroxyl beside two trapped electrons, which was searched after that check, is stabler than the cell's lowest H⁺ at the edge in one of them in DD-PBE0 and HISS, and in none in r²SCAN or HSE06. With no bar set, H⁻'s filled level there (at the 50 or so sites where it stood out from the valence band) was on average 27% shallower in HSE06 than a measured state that grows with H but may be OH's, and 3 to 6% deeper in HISS and DD-PBE0. Five of hydrogen's harmonic wavenumbers in crystalline ZnO and In₂O₃ were 5.3% from measured ones in r²SCAN (root mean square, with the stretches' anharmonicity taken out), which just misses our bar of 5%. HSE06's gap of amorphous InGaZnO₄ is 21% under measured ones, and DD-PBE0's and HISS's are 8 to 9% over.", "cell": {"atoms": "In30 Si10 Zn20 O85", "side_Å": 12.33, "film's_density_g/cm³": 5.81}, "site": "cell 2, site 122, an O that was chosen at random, apart from its cell's others", "cell's_gap_eV": {"r²SCAN": 1.46, "HSE06": 2.58, "DD-PBE0": 3.61, "HISS": 3.53, "HSE06, relaxed": 2.64}, "calculated_static_permittivity_in_the_correction": 13.3, "charges": [{"charge": "+1", "starting_structures": "56, of which 11 went to another place or bonding", "hydrogen_is": "a hydroxyl", "hydrogen": [{"nearest_O_Å": 1.001, "next_O_Å": 1.69, "between_those_O_Å": 2.62, "nearest_O's_metals": "Zn at 2.14 Å (5 O), In at 2.18 Å (6 O), In at 2.18 Å (5 O)", "Bader_charge_e": 0.62}], "from_the_chosen_site_Å": 1.64, "film's_change": {"furthest_move": "Zn by 0.79 Å", "move_over_0.5_Å": "1 Zn and 1 O", "bonds_broken": "1 In–O and 1 Zn–O", "bonds_made": "1 Zn–O"}, "atoms_within_3.5_Å_xyz": "H 0.00 0.00 0.00; O 0.01 0.31 0.95; O -0.78 -0.54 -1.40; In -2.15 0.58 0.91; Zn 0.18 -1.61 1.88; O 2.41 0.44 -0.57; In 1.80 1.54 1.16; Zn 2.17 -1.56 -0.49; Si -1.56 0.64 -2.20; O 0.47 -2.78 0.18; O -2.44 1.41 -1.01; O -1.98 -1.24 1.92; In -0.50 -2.69 -1.67; In 1.56 1.94 -2.03; O 1.11 3.08 -0.18; O 2.22 -1.84 1.60; O -0.48 1.76 -2.77; O 1.41 -1.98 -2.43", "H's_wavenumbers_cm⁻¹": [3047, 1133, 1040], "formation_energy_eV": {"r²SCAN": -0.54, "HSE06": -0.36, "DD-PBE0": 0.06, "HISS": 0.0, "HSE06, relaxed": -0.32}, "of_which_the_images'_correction_in_r²SCAN_eV": 0.1}, {"charge": "0", "searched_without": "any start from the hydroxyl beside trapped electrons, which with one electron may be a form too, and the lowest", "starting_structures": "2, of which 2 gave electrons to the conduction band", "no_form": "r²SCAN found none here, and the hybrids weren't tried."}, {"charge": "−1", "searched_as": "H⁻ on metal", "starting_structures": "45, of which 9 went to another place or bonding and 3 gave electrons to the conduction band", "hydrogen_is": "H on metal", "hydrogen": [{"nearest_O_Å": 2.375, "its_metals": "Zn at 1.66 Å (3 O), In at 1.85 Å (5 O)", "Bader_charge_e": -0.45}], "from_the_chosen_site_Å": 3.33, "film's_change": {"furthest_move": "Zn by 0.99 Å", "move_over_0.5_Å": "1 Zn and 1 O", "bonds_broken": "2 In–O and 3 Zn–O", "bonds_made": "2 In–O and 1 Zn–O"}, "atoms_within_3.5_Å_xyz": "H 0.00 0.00 0.00; Zn 0.41 1.61 -0.01; In -0.88 -1.62 0.18; O 2.05 0.88 -0.82; O -2.03 -0.14 1.38; O 1.07 -2.05 1.01; O -1.75 -0.79 -1.71; In 2.63 -0.75 0.53; O -0.50 2.22 1.81; O -1.16 2.54 -0.83; Zn -2.22 1.76 0.65; O 2.08 0.11 2.40; O -0.15 -2.73 -1.80; Si -0.82 -1.61 -2.80; O 0.33 -0.54 -3.35", "H's_wavenumbers_cm⁻¹": [1841, 792, 540], "highest_filled_Kohn–Sham_level_with_over_8%_on_H,_where_near_or_over_the_valence_edge_eV": {"r²SCAN": -1.19, "HSE06": -2.09, "DD-PBE0": -3.07, "HISS": -2.87, "HSE06, relaxed": -2.15}, "formation_energy_eV": {"r²SCAN": 1.45, "HSE06": 1.33, "DD-PBE0": 0.88, "HISS": 0.88, "HSE06, relaxed": 1.31}, "of_which_the_images'_correction_in_r²SCAN_eV": 0.08, "a_lower_form_one_hop_away": {"hop": "H moves among the metals", "barrier_in_r²SCAN_eV": 0.24, "formation_energy_eV": {"r²SCAN": 1.21, "HSE06": 0.97, "DD-PBE0": 0.5, "HISS": 0.52, "HSE06, relaxed": 0.96}}, "to_add_for_a_free_energy_eV": {"for its H, against 0.05 bar of H₂": {"100 °C": 0.31}}}, {"charge": "−1", "searched_as": "a hydroxyl beside two trapped electrons", "starting_structures": "100, of which 27 went to another place or bonding, 47 gave electrons to the conduction band and 4 trapped their charge elsewhere in the film", "hydrogen_is": "a hydroxyl", "hydrogen": [{"nearest_O_Å": 0.992, "next_O_Å": 1.63, "between_those_O_Å": 2.58, "nearest_O's_metals": "Zn at 1.90 Å (4 O), In at 2.11 Å (6 O)", "Bader_charge_e": 0.61}], "trapped_electrons": {"of_the_highest_filled_level": "In with 3 O has 23% (and gains 0.73 e), In with 5 O has 16% (and gains 0.47 e)", "closest_of_those_metals": "In–In at 2.83 Å, against 3.80 in the perfect film"}, "from_the_chosen_site_Å": 3.11, "film's_change": {"furthest_move": "O by 2.92 Å", "move_over_0.5_Å": "5 O, 3 Zn and 3 In", "bonds_broken": "6 In–O and 5 Zn–O", "bonds_made": "3 In–O and 4 Zn–O"}, "atoms_within_3.5_Å_xyz": "H 0.00 0.00 0.00; O -0.50 0.05 0.86; O 1.27 -0.17 -1.01; Zn 1.10 0.42 1.83; O -1.80 -0.29 -1.63; In -2.53 0.37 0.38; In 0.14 0.12 -2.71; In 2.03 -1.83 -0.13; O 0.18 -2.80 0.14; In -1.37 -2.36 -1.15; O 2.72 1.00 0.84; O 1.73 -1.54 2.05; Zn 2.66 1.25 -1.34; O -0.07 2.22 -2.34; O -2.71 -1.85 0.49; O -2.05 2.35 1.24", "H's_wavenumbers_cm⁻¹": [3148, 1185, 820], "trapped_electrons'_Kohn–Sham_level_eV": {"r²SCAN": -1.07, "HSE06": -1.76, "DD-PBE0": -2.68, "HISS": -2.36, "HSE06, relaxed": -1.82}, "formation_energy_eV": {"r²SCAN": 0.91, "HSE06": 0.61, "DD-PBE0": 0.15, "HISS": 0.18, "HSE06, relaxed": 0.58}, "of_which_the_images'_correction_in_r²SCAN_eV": 0.13, "relaxed_at_+1,_in_r²SCAN_at_the_lower_cutoff": {"over_the_form_given_at_+1_eV": 2.08, "film's_furthest_atom_from_its_first_place_Å": 2.66}}], "level_(+1/−1)_from_the_conduction_edge_eV": {"r²SCAN": 0.72, "HSE06": 0.48, "DD-PBE0": 0.04, "HISS": 0.09, "HSE06, relaxed": 0.45}, "that_level_with_each_form_at_−1_eV": {"searched as H⁻ on metal": {"r²SCAN": 1.0, "HSE06": 0.85, "DD-PBE0": 0.41, "HISS": 0.44, "HSE06, relaxed": 0.82}, "searched as a hydroxyl beside two trapped electrons": {"r²SCAN": 0.72, "HSE06": 0.48, "DD-PBE0": 0.04, "HISS": 0.09, "HSE06, relaxed": 0.45}}, "that_level_with_the_lower_forms_one_hop_away_eV": {"r²SCAN": 0.72, "HSE06": 0.48, "DD-PBE0": 0.04, "HISS": 0.09, "HSE06, relaxed": 0.45}, "stable_charge_at_the_conduction_edge,_before_any_hop": {"r²SCAN": "+1", "HSE06": "+1", "DD-PBE0": "+1", "HISS": "+1", "HSE06, relaxed": "+1"}, "those_methods_agree_on_it": true, "notes": ["In the first form at −1, the film doesn't go back once the defect is undone, but in r²SCAN stays 0.06 eV over where it began.", "In the second form at −1, the film doesn't go back once the defect is undone, but in r²SCAN stays 2.66 eV over where it began."], "note_on_the_runs": "A run of rough relaxations has up to four, with the time of all and the steps of the longest.", "run_times": ["rough r²SCAN relaxations of a search, in our DFT code, 60 runs (145 to 146 atoms): 91 to 1,855 s each on 4 vCPUs (AMD EPYC, Intel Xeon).", "relaxations with a learned potential, and not DFT, 2 runs (146 atoms): 6 to 7 s each on one shared H100.", "r²SCAN relaxation and single point, in our DFT code, 6 runs (145 to 146 atoms): 107 to 513 s each on 8 vCPUs (AMD EPYC, Intel Xeon).", "single points in HSE06, DD-PBE0, HISS, with the search for lower states, in our DFT code, 3 runs (145 to 146 atoms): 43 to 58 s each on one H100.", "HSE06 relaxation and single point, in our DFT code, 4 runs (145 to 146 atoms): 19 to 23 s each on one H100.", "r²SCAN force constants by finite differences, in our DFT code, 3 runs (146 atoms): 187 to 890 s each on 8 vCPUs (AMD EPYC, Intel Xeon).", "the molecule H₂ in each method, in our DFT code (2 atoms): 59 s on one H200.", "single points in HSE06, DD-PBE0, HISS, with the search for lower states, in our DFT code (146 atoms): 688 s on 16 vCPUs (Intel Xeon).", "single points in r²SCAN, HSE06, DD-PBE0, HISS, with the search for lower states, in our DFT code (145 atoms): 122 s on one H100.", "single points in HSE06, with the search for lower states, in our DFT code (145 atoms): 33 s on one H100."]}